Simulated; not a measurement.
{"formula": "TiCo", "space_group": "Pm-3m", "property": "a first look at the mean thermal expansion and, from orthorhombic up, each axis's", "method": {"name": "quasi-harmonic phonons in a learned potential, starting from the crystal as relaxed in r²SCAN", "program": "the learned potential PET-OMat", "settings": {"potential": "PET-OMat"}, "run_in": "PET-OMat", "by_quantity": ["bulk modulus: PET-OMat, Reuss's bound at 300 K, on a structure that the potential relaxed and DFT didn't", "Grüneisen parameter, linear thermal expansion: PET-OMat, quasi-harmonic to first order, on a structure that the potential relaxed and DFT didn't, at 300 K", "heat capacity: PET-OMat, quasi-harmonic to first order, at constant pressure, on a structure that the potential relaxed and DFT didn't, at 300 K", "mean linear thermal expansion: PET-OMat, quasi-harmonic to first order, on a structure that the potential relaxed and DFT didn't"], "in_general": "The potential, not DFT, relaxes the crystal, whose phonons are calculated with it pulled and pushed. Grüneisen's relation gives the expansion, at the volume of 0 K. A potential's phonons can change erratically with strain. Which axis expands most is often wrong. The potential gives the forces and stresses. Our own scripts relax the crystal and take its compliance and force constants by finite differences, phonopy interpolates those, and the scripts sum over the modes.", "caveats": ["This first-order formula was chosen here over the full quasi-harmonic one because it matched measured expansions better, and this crystal may have been among those compared."]}, "notes": ["Thermal expansion, quasi-harmonic to first order, in the learned potential PET-OMat, which learned PBE. The potential itself relaxed the crystal, to 13.25 Å³ per atom, and every value here is for that structure, which DFT didn't relax. The phonons are on a dense mesh, with the crystal pulled and pushed a little. It leaves out electrons, spins, defects, melting and other changes of phase, and any anharmonicity beyond the modes' shift with strain. PET-OMat takes no spins as input, and learned mostly from parallel ones."], "values": {"mean_linear_thermal_expansion_at_300_K_by_a_learned_potential_in_10⁻⁶/K": 7.2, "mean_linear_thermal_expansion_from_300_to_1000_K_by_a_learned_potential_in_10⁻⁶/K": 7.7, "mean_Grüneisen_parameter_at_300_K_by_a_learned_potential": 1.11, "thermal_pressure_coefficient_at_300_K_by_a_learned_potential_in_MPa/K": 3.23, "Reuss_bulk_modulus_at_300_K_by_a_learned_potential_in_GPa": "146.7 (and 150.2 at 0 K without vibrations)", "heat_capacity_at_constant_pressure_at_300_K_by_a_learned_potential_in_J/(K·mol_of_atoms)": 23.5, "thermal_expansion_along_a_at_300_K_by_a_learned_potential_in_10⁻⁶/K": 7.2, "thermal_expansion_along_b_at_300_K_by_a_learned_potential_in_10⁻⁶/K": 7.2, "thermal_expansion_along_c_at_300_K_by_a_learned_potential_in_10⁻⁶/K": 7.2}, "structure": {"cell": {"a": 2.988}, "sites": [["Ti", "1a", 0, 0, 0], ["Co", "1b", 0.5, 0.5, 0.5]], "relaxed_in": "r²SCAN", "starting_structure": "a calculated one from the Materials Project"}, "notes_on_the_results": {"notes": ["At 300 K the mean linear coefficient is 7.2 × 10⁻⁶/K. The mean coefficient is 3.9 at 100 K, 6.5 at 200 K, 7.5 at 400 K, 7.7 at 500 K, 7.8 at 700 K, 7.8 at 1000 K and 7.9 at 1300 K, and averages 7.7 from 300 to 1000 K. The modes and the stiffness are kept as at 0 K, so a real crystal's coefficient usually rises further when hot.", "At 300 K the coefficient is the mean Grüneisen parameter, 1.11, times the heat capacity, 2.91 J/(K cm³), over three times the bulk modulus, 148.6 GPa by Reuss's bound, all at the volume that zero-point motion gives at 0 K. The first two multiply to the thermal pressure coefficient, by which the pressure rises at fixed volume: 3.23 MPa/K.", "The lowest third of the modes, at 124 cm⁻¹ on average and with 76% of their kinetic energy on Co, have a Grüneisen parameter of 0.35, and add 0.8 × 10⁻⁶/K to the mean coefficient. For the middle third (170 cm⁻¹, 62% on Co) those are 1.24 and 2.7, and for the highest (252 cm⁻¹, 88% on Ti) 1.80 and 3.7.", "Zero-point motion changes the static crystal's volume by +0.36%, and warming to 300 K by a further +0.41%. That takes the bulk modulus from the static crystal's 150.2 GPa to 146.7. The heat capacity at 300 K is 23.3 J/(K·mol of atoms) at constant volume, and 23.5 at constant pressure."]}, "run_times": {"this_calculation": ["The learned potential PET-OMat, relaxation (2 atoms): 11 s on 4 vCPUs (AMD EPYC).", "The learned potential PET-OMat, relaxation, and quasi-harmonic phonons in supercells (2-atom unit cell): 20 s on 4 vCPUs (AMD EPYC).", "Together these used 2.1 vCPU-minutes."]}}